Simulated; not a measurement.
{"formula": "YbRhIn", "space_group": "Pnma", "property": "optical response and colour of a metal", "method": {"name": "r²SCAN", "program": "dft", "known_error": "In our tests on 21 metals, its reflectance near 633 nm missed the measured one by 4 percentage points in the median, but by 19 to 28 in copper, TiN and AuAl₂, and in an earlier test by 38 in VN."}, "notes": ["The spectrum is that of independent particles, without local fields or spin–orbit coupling. The free electrons' damping isn't calculated, but taken as 0.1 eV. The transitions between bands are smeared by 0.1 eV, and their lifetimes, which would smooth peaks and dips, are left out.", "A reflectance is a flat surface's at normal incidence, and the colour is that of its mirror reflection in daylight. They and ε are means over polarisations. The film is free-standing and has that mean ε, and the sunlight is AM1.5G. The sphere is far smaller than the wavelength, and a value for a range is a mean over photon energy. The dip is the lowest clear local minimum from 390 to 750 nm, and its place is only rough.", "Correlation, which makes the electrons of a narrow f band heavier, is left out, so the real plasma energies are probably lower. r²SCAN misplaces the f levels of Yb, so the transitions from or to them are unreliable.", "The lowest plasmon is taken as the first energy at which ε₁ rises through zero with an ε₂ under 2, or under 5 if that zero is sharp. The strongest peak of energy loss can lie far higher. Over 8 eV ε₁ often grazes zero, so the plasmon can be many eV wide, and another zero could have counted. Its energy hasn't been tested against measurement.", "The remaining notes are on the crystal's structure and ground state.", "r²SCAN binds trivalent Yb too weakly, by about 0.6 eV for each Yb atom beyond its usual error, and divalent YbCl₂ by 0.4, in our tests against measurement. It also puts Yb's filled 4f levels too high, which narrows the gap of a compound of divalent Yb or closes it."], "caution": "The crystal's structure or ground state is in some doubt; see the notes after the results.", "values": {"unscreened_plasma_energy_of_free_electrons_eV": 3.15, "least_unscreened_plasma_energy_over_polarisations_eV": 2.79, "polarisation_of_plasmon_and_onset": "along b", "lowest_plasmon_eV": 12.82, "interband_onset_eV": null, "reflectance_percent": {"450 nm": 51, "550 nm": 55, "633 nm": 58, "650 nm": 59}, "permittivity_at_633_nm": {"ε1": -5.2, "ε2": 17}, "dip_in_reflectance": {"wavelength_nm": 420, "reflectance_percent": 50}, "interband_ε2": {"0.5 eV": 95, "0.75 eV": 59, "1 eV": 37, "1.25 eV": 29, "1.5 eV": 23, "2 eV": 16, "3 eV": 13, "5 eV": 5.2}, "plasmonic_quality_−ε1/ε2_at_633_nm": 0.31, "colour_CIELAB": {"L*": 79, "a*": 0, "b*": 3, "C*": 3}, "sunlight_absorbed_by_an_opaque_piece_percent": 38, "daylight_through_a_10_nm_film_percent": 27, "width_of_hyperbolic_range_eV": 0.0, "absorption_of_a_small_sphere_in_water_um2_per_um3": {"400 to 700 nm": 18, "700 to 1350 nm": 5.4}, "mean_interband_ε2_from_800_to_2500_nm": 46}, "structure": {"cell": {"a": 7.108, "b": 4.236, "c": 8.371}, "sites": [["Yb", "4c", 0.0309, 0.25, 0.1762], ["Rh", "4c", 0.2623, 0.25, 0.8724], ["In", "4c", 0.147, 0.25, 0.563]], "relaxed_in": "r²SCAN", "starting_structure": "a measured one from the Crystallography Open Database"}, "ground_state": {"method": "r²SCAN", "program": "dft", "energy_above_hull_meV_per_atom": 0, "magnetic_order": "none"}, "notes_on_the_results": {"notes": ["The free electrons' plasma energy is 3.15 eV (3.0 along a, 3.6 along b and 2.8 along c). The plasmon is given for light polarised along b, where the crystal conducts best. That polarisation's ε₁ first rises through zero at 6.13 eV, but with an ε₂ of 4.0 that is too damped to count as a plasmon. With such a loss a zero counts only if its width is under a fifth of its energy, and this one's width is 5.25 eV. The lowest zero that is sharp, or has little loss, is the plasmon at 12.82 eV.", "For light polarised along b, the ε₂ of the transitions between bands is already over 1 at 0.3 eV, the lowest energy that is looked at, so no onset is given. A clear window, in which it stays under 1 just above the plasmon, is looked for only where the plasmon lies under 5 eV.", "At 633 nm, depending on the polarisation, it reflects 59% along a, 61% along b and 53% along c, a contrast of 8 points.", "The absorption of a small sphere of it in water has no strong, clear peak between 0.5 and 5 eV, but rises to 84 μm² per μm³ by 5 eV. The sphere's plasmon needs ε₁ near −3.5 and a small ε₂.", "From 7.00 eV to 7.85 eV, ε₁ is negative for one polarisation and positive for another, and that is the widest of several such stretches. But to count as hyperbolic it has to be larger in size than ε₂ in both, and no such range is 0.05 eV wide. Within that stretch it comes nearest at 7.78 eV, where ε is −0.46 + 3.9i along a, 0.68 + 5.6i along b and −0.46 + 3.9i along c.", "The remaining notes are on the crystal's structure and ground state.", "Learned potentials relaxed some other structures of this formula and put them higher, and DFT didn't calculate them, so one may still be lower.", "Spin–orbit coupling takes the ground state's density of states at the Fermi level from 0.96 to 2.04 per eV per atom. So large a change may come from a sharp peak, and is then unreliable."]}, "run_times": {"this_property": ["r²SCAN single point with independent-particle optics (12 atoms, 240 k-points, 120-point k-mesh for the optics, 224 bands, k·p interpolation between the k-points): 4.6 min on 4 vCPUs (AMD EPYC)."]}}